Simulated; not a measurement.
{"formula": "TiNi7", "space_group": "Fm-3m", "property": "electric field gradients and quadrupole couplings", "method": {"name": "r²SCAN", "program": "our DFT code", "known_error": "In our tests on 74 crystals, none a known magnet or with a U, 83 quadrupole couplings lay typically 10% from the measured ones, but small ones can be far off, and in four salts with nearly degenerate d orbitals Fe's Mössbauer splittings were mostly 1.6 to 3 times too large."}, "notes": ["The gradients are for atoms at rest. Vzz is the tensor's principal value of largest size. A coupling is the size of eQVzz/h, for the isotope's tabulated quadrupole moment Q (Stone, IAEA, INDC(NDS)-0833, 2021). A site's number counts its element's sites in the structure's order.", "The gradients are those of the magnetic state, whose order, uneven filling of the orbitals or slight distortion can give a site a gradient or an asymmetry that the structure's symmetry forbids. Where it makes a site's atoms differ, the largest is given. An NQR line leaves out the hyperfine field of that order, which would split it.", "The remaining notes are on the crystal's structure and ground state.", "r²SCAN can give a metal moments that are too large, or that the real one lacks, and can choose the wrong order."], "caution": "Some of these results are doubtful; see the notes after them.", "structure": {"cell": {"a": 7.057}, "sites": [["Ti", "4a", 0, 0, 0], ["Ni", "4b", 0.5, 0.5, 0.5], ["Ni", "24d", 0, 0.25, 0.25]], "relaxed_in": "r²SCAN", "starting_structure": "a calculated one from the Alexandria database"}, "values": {"sites": {"Ti": {"Vzz_1e21_V_per_m2": 0.0}, "Ni1": {"Vzz_1e21_V_per_m2": 0.0}, "Ni2": {"Vzz_1e21_V_per_m2": 2.34, "asymmetry": 0.24, "Vzz_axis": "along ⟨110⟩ (towards a neighbouring Ti)", "isotope": "61Ni", "quadrupole_coupling_size_MHz": 9.17, "highest_NQR_line_MHz": 4.63}}}, "ground_state": {"method": "r²SCAN", "program": "our DFT code", "energy_above_hull_meV_per_atom": 79, "magnetic_order": "ferromagnetic"}, "notes_on_the_results": {"notes": ["By Löwdin's projections, Ni2's d orbitals hold 8.83 electrons, and dxy + dx²−y² − (dxz + dyz)/2 − dz² is 0.00, with z along the axis of Vzz. These counts move charge from anions to cations, so they compare only between sites with like neighbours, and to about 0.03 electron. A positive imbalance makes Vzz more positive, but uneven p orbitals, which aren't counted, often outweigh it.", "The gradient at Ni2 is less sure than the known error says. In our repeats of gradients over 0.3 × 10²¹ V/m² that passed our other checks, our DFT code's and VASP's sizes differed by over a quarter at 17 of 48 sites of Ni and 12 of 44 of Ir, against 4% of all others."]}, "run_times": {"this_property": ["Our DFT code, r²SCAN single point with electric field gradients (8 atoms, 17×17×17 k-mesh, spin-polarised): 18 s on 16 vCPUs (AMD EPYC).", "Our DFT code, r²SCAN single point with electric field gradients (8 atoms, 13×13×13 k-mesh, spin-polarised): 42 s on 4 vCPUs (AMD EPYC).", "Our DFT code, r²SCAN single point (8 atoms, 1,024 k-points, spin-polarised): 78 s on 4 vCPUs (Intel Xeon).", "Together these used 13 vCPU-minutes."]}}